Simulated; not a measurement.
{"formula": "Ca3In2Si3O12", "space_group": "Ia-3d", "property": "relaxed structure and formation energy", "method": {"name": "r²SCAN", "program": "dft", "known_error": "On oxides and halides in our tests, it missed measured formation enthalpies by 0.07 eV per atom and volumes by 1% on average. Its competing phases and elements may have used one too. Put on one zero, their energies agreed within 0.13 meV per atom in nine of ten, but about one magnetic run in fifty ended in another state."}, "notes": ["A learned potential took the relaxation's first steps, and DFT finished it. No distortion of lower symmetry was looked for, except any that an order of spins or orbitals brings, so the crystal may be unstable against one.", "The hull is built from a list of measured and predicted phases of these elements, in the same method. Most of those were relaxed by a learned potential and then loosely by DFT, which in a few left the potential's cell as it was.", "Our list of phases has no other structure of this formula, so none was compared.", "The gap in r²SCAN is typically 20 to 30% too narrow, by our tests."], "structure": {"cell": {"a": 12.331}, "sites": [["Ca", "24c", 0.125, 0, 0.25], ["In", "16a", 0, 0, 0], ["Si", "24d", 0.375, 0, 0.25], ["O", "96h", 0.0404, 0.0528, 0.6611]], "relaxed_in": "r²SCAN", "before_relaxation": {"source": "a calculated one from the Materials Project", "space_group": "Ia-3d", "cell": {"a": 12.472}, "sites": [["Ca", "24c", 0.125, 0, 0.25], ["In", "16a", 0, 0, 0], ["Si", "24d", 0.375, 0, 0.25], ["O", "96h", 0.0402, 0.0527, 0.6614]]}}, "values": {"formation_energy_eV_per_atom": -2.94, "energy_above_hull_meV_per_atom": 0, "cohesive_energy_eV_per_atom": 5.9, "band_gap_eV": 4.57, "gap_is_direct": true, "least_direct_gap_eV": 4.57, "density_g_per_cm3": 4.44, "volume_Å3_per_atom": 11.72, "magnetic_order": "none", "dimensions_of_bonding": 3, "is_polar": false, "nearest_neighbours_Å": {"Si–O": 1.65, "In–O": 2.15, "Ca–O": 2.41}, "neighbours": {"Ca": "8 O (4 at 2.41 and 4 at 2.52 Å)", "In": "6 O at 2.15 Å [InO₆ octahedron]", "Si": "4 O at 1.65 Å [SiO₄ tetrahedron, angles 101 to 114°]", "O": "1 Si at 1.65 Å, 1 In at 2.15 Å and 2 Ca at 2.41 and 2.52 Å"}, "shortest_distances_of_other_pairs_Å": {"Ca–Si": 3.08, "Ca–In": 3.45, "In–Si": 3.45, "Ca–Ca": 3.78, "Si–Si": 3.78}, "lowest_mixture_of_other_formulas": [{"formula": "CaSiO3", "space_group": "P-1", "share_of_atoms": 0.75, "formation_energy_eV_per_atom": -3.277, "structure_is_from": "the Materials Project"}, {"formula": "In2O3", "space_group": "Ia-3", "share_of_atoms": 0.25, "formation_energy_eV_per_atom": -1.851, "structure_is_from": "the Materials Project"}], "energy_above_that_mixture_meV_per_atom": -19}, "measured": ["Measured: volume 11.74 Å³/atom (diffraction)."], "notes_on_the_results": {"notes": ["Through its 8 O, Ca shares edges with 4 Ca, 4 In and 2 Si, and corners with 4 Si. Through its 6 O, In shares edges with 6 Ca, and corners with 6 Si. Through its 4 O, Si shares edges with 2 Ca, and corners with 4 Ca and 4 In.", "The formation energy is relative to fcc Ca, tetragonal In, diamond Si and O₂ molecules.", "The relaxed crystal is itself among the listed phases, one from the Materials Project, and the Materials Project or the COD lists a sample in its space group.", "No moments survive from a start with parallel spins.", "The band gap is direct, at Γ."]}, "run_times": {"relaxation_and_ground_state": ["The learned potential PET-MAD, first guess at the structure, which DFT may not use (80 atoms): 12 s on 4 vCPUs (AMD EPYC).", "r²SCAN single point, 2 runs (80 atoms): 21 s (4×4×4 k-mesh) and 23 s (3×3×3 k-mesh, spin-polarised) on 16 vCPUs (AMD EPYC).", "r²SCAN relaxation (80 atoms, 3×3×3 k-mesh, 3 steps): 23 s on 16 vCPUs (AMD EPYC).", "r²SCAN single point with band energies, 2 runs (80 atoms, 3×3×3 k-mesh, bands at 8 k-points): 26 s each on 16 vCPUs (AMD EPYC).", "Together these used 33 vCPU-minutes."]}}